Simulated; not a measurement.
{"step": "CH3C(CH)CHC(CH)CH3* → CH3C(C)CHC(CH)CH3* + H*", "face": "Ru(10-15)", "about": "Part of a network of reactions for the thermal atomic layer deposition of Ru on itself. The slab was cut from the crystal at rev-vdW-DF2's lattice (a = 2.711, c = 4.276 Å), and is 7.2 Å thick, with its lowest 50% of atoms held. It has narrow (0001) terraces, between steps of both close-packed sorts. In rev-vdW-DF2's tests of this slab with Cl, CO and an adatom, a finer k-mesh than the energies' moved an energy of adsorption by up to 0.01 eV (0.6%), a wider cell (where the site was the same) by 0.01 eV (0.6%), and more held layers by 0.13 eV (7.0%), where the percentages are of those energies' mean size.", "method": "Plane-wave PAW DFT in our DFT code. rev-vdW-DF2 made the structures and vibrations, from starts that learned potentials proposed, and r²SCAN+rVV10, optB88-vdW and RPBE are single points on those structures. optB88-vdW is close kin to rev-vdW-DF2, so their agreement shows little, and RPBE has no dispersion, so it binds large fragments too weakly. A star marks what is adsorbed. Each fragment is alone in its cell on a clean face, where a film that grows is crowded and rough. Energies are electronic, with no zero-point energy unless they say so. The slab is Ru80, with its lowest 40 atoms held, in a cell of 1.35 nm² by 25 Å, with a dipole correction. Its k-mesh is 2×2 shifted for structures and 3×3 for energies, which are extrapolated from a Gaussian smearing of 0.2 eV. Each energy had a search for lower electronic states. rev-vdW-DF2's also tested for a magnet, and the other methods have spin only where it found one. Wavenumbers are with the slab held still, so by the reduced mass the stretch of a bond to one of its atoms is too low, by up to about half where that atom is much the lighter. Reactants and products are each at their lowest found, and apart, from runs that aren't among those timed here. Atoms count as bonded within 1.22 times the sum of their covalent radii plus 0.1 Å, and hollows of different stacking aren't told apart.", "search": "The learned potential PET-MAD began 18 scans and 40 guesses with the bonds half made, and refined the lowest, which it also tried at 24 other places. Another learned potential climbed from 32 copies of the lowest tops. DFT tried 3 of the lowest paths, and a lower one may exist. Moves between sites and conformers are taken to be faster than the step. One calculator jumped between all these structures, which is the likely cause of any warning on its trajectory's energy.", "known_errors": ["Against 15 barriers of small molecules on Ru, Rh, Ir and NiAl, derived from measurements (three are those of functionals that match molecular beams, one of them RPBE), the mean absolute error was 0.41 eV (46% of the mean size) in rev-vdW-DF2, 0.50 (55%) in r²SCAN+rVV10, 0.35 (39%) in optB88-vdW and 0.16 (18%) in RPBE. On average rev-vdW-DF2 put the 7 from the gas 0.56 eV (77%) too low, the 5 splittings on the surface 0.29 eV (31%) too low and the 3 recombinations 0.28 eV (22%) too high. In rev-vdW-DF2, 29 differences between them of over 0.2 eV (0.87 on average) were 58% off, and 86% had the right sign. So rev-vdW-DF2 missed our pass mark (0.2 eV and 25%, with differences under 50% off and 85% right in sign). RPBE met it. Trends between faces are barely tested. No measured case had a halogen, a precursor or a large ligand, or was on Mo or a silicide.", "A random 162 steps were searched again on PET-MAD alone, about three times as hard and from another seed. In rev-vdW-DF2 its top was over 0.1 eV lower (about 14% of a typical barrier) in 24, and that much higher in 11. Only 10 of the lower ones were converged saddles that lead to the products, and those were at most 0.5 eV lower.", "As a test of the program alone, VASP made r²SCAN+rVV10 single points on the same structures for 1099 steps of smaller fragments without spin. Its barriers differed from our DFT code's by a mean 0.004 eV (0.6% of their mean size), and by at most 0.03."], "outcome": "The top is a saddle that was converged on DFT's forces, with a negative curvature along its mode. DFT relaxations from its two sides gave the structures before and after it. Those could stop at 0.05 eV/Å, so either may be a shelf and no true minimum.", "top_above_the_reactants_eV": {"rev-vdW-DF2": 0.25, "r²SCAN+rVV10": 0.25, "optB88-vdW": 0.37, "RPBE": 0.34, "range": "0.12 eV, 40% of their mean size (0.12 eV without RPBE)"}, "reaction_energy_eV": {"rev-vdW-DF2": -0.78, "r²SCAN+rVV10": -0.95, "optB88-vdW": -0.5, "RPBE": -0.29, "range": "0.66 eV, 105% of their mean size (0.45 eV without RPBE)", "signs": "agree"}, "rates": {"about": "By transition-state theory, at kT/h over the highest in free energy of the top and the two sides, with no tunnelling, diffusion or count of equivalent paths. Where two fragments meet, a constant is per site, and is to be multiplied by both coverages. The adsorbate's atoms vibrate harmonically on a rigid slab, with imaginary modes and those under 50 cm⁻¹ raised to that, which understates the entropy of what is loosely bound.", "°C": [200, 300, 400], "forward": {"rev-vdW-DF2_zero_point_change_to_the_top_eV": -0.16, "rev-vdW-DF2_prefactor_over_the_top_at_300_°C_per_s": "8.1e+12", "log10_rate_constant_per_s": {"rev-vdW-DF2": [11.8, 12.1, 12.3], "r²SCAN+rVV10": [11.8, 12.1, 12.3], "optB88-vdW": [10.5, 11.0, 11.4], "RPBE": [10.8, 11.3, 11.6], "range": [1.3, 1.1, 0.9], "range_without_RPBE": [1.3, 1.1, 0.9]}}, "backward": {"rev-vdW-DF2_zero_point_change_to_the_top_eV": 0.1, "rev-vdW-DF2_prefactor_over_the_top_at_300_°C_per_s": "2.8e+13", "log10_rate_constant_per_s": {"rev-vdW-DF2": [1.3, 3.4, 5.0], "r²SCAN+rVV10": [-0.5, 2.0, 3.7], "optB88-vdW": [2.9, 4.8, 6.2], "RPBE": [5.5, 7.0, 8.0], "range": [6.0, 5.0, 4.3], "range_without_RPBE": [3.4, 2.8, 2.5]}}}, "in_rev-vdW-DF2": {"apart": {"CH3C(CH)CHC(CH)CH3*": "C to 2 Ru; C to 1 Ru (×3); C to 3 Ru", "CH3C(C)CHC(CH)CH3*": "C to 3 Ru (×2); C to 2 Ru (×2); C to 1 Ru (×3); H to 1 Ru (×3)", "H*": "H to 2 Ru"}, "along_the_path": {"before": {"eV_against_the_top_on_the_structures_mesh": -0.01, "parting_C11–H12_Å": 1.28, "bonded": "C to 3 Ru (×2); C to 1 Ru (×3); H to 1 Ru"}, "top": {"eV_against_the_top_on_the_structures_mesh": 0.0, "parting_C11–H12_Å": 1.44, "bonded": "C to 3 Ru (×2); C to 1 Ru (×3); H to 1 Ru"}, "after": {"eV_against_the_top_on_the_structures_mesh": -0.75, "parting_C11–H12_Å": 3.23, "bonded": "C to 3 Ru (×2); C to 1 Ru (×3); H to 3 Ru"}}, "at_the_top": {"bonds_to_the_slab_Å": {"C1–Ru(s)": [2.07, 2.25, 2.38], "C3–Ru(s)": [2.23], "C8–Ru(s)": [2.17], "C10–Ru(s)": [2.25], "C11–Ru(s)": [2.08, 2.08, 2.09], "H12–Ru(s)": [1.68]}, "own_bonds_Å": {"C1–C3": 1.43, "C3–C4": 1.5, "C3–C8": 1.43, "C8–C10": 1.5, "C10–C11": 1.48, "C10–C13": 1.53}, "bader_charge_e": -0.95, "bader_charges_e": {"C1": -0.38, "C3": -0.07, "C4": 0.03, "C8": -0.12, "C10": -0.06, "C11": -0.46, "C13": 0.01}, "work_function_eV": {"clean": 4.87, "with_it": 4.34}, "d_band_centre_of_the_bonded_atoms_when_clean_eV": -1.46, "largest_move_of_a_slab_atom_Å": 0.11, "wavenumbers_cm-1": "545i 115 126 149 162 177 204 244 254 319 322 366 406 435 469 524 551 585 661 744 795 843 891 948 975 992 1007 1065 1098 1164 1201 1301 1332 1355 1398 1415 1420 1427 1433 1841 2813 2881 2932 2966 2990 3005 3017 3021", "structure_Å": "C1 0.00 0.00 1.23; H2 1.09 0.01 1.46; C3 -0.80 0.86 2.04; C4 -0.23 1.81 3.06; H5 -0.17 1.30 4.04; H6 0.77 2.14 2.79; H7 -0.88 2.69 3.19; C8 -2.19 0.78 1.72; H9 -2.92 1.47 2.15; C10 -2.68 -0.52 1.15; C11 -3.66 -0.33 0.06; H12 -4.87 -0.39 0.83; C13 -2.98 -1.60 2.18; H14 -2.10 -1.80 2.81; H15 -3.79 -1.25 2.85; H16 -3.30 -2.54 1.71; Ru(s) 1.07 0.21 -0.89; Ru(s) -1.17 1.40 -0.09; Ru(s) -0.96 -1.31 -0.07; Ru(s) -3.48 1.12 -1.43; Ru(s) -3.20 -1.65 -1.49; Ru(s) -5.59 -0.51 -0.69"}}, "run_times": ["a search for a fragment's poses with the learned potential PET-MAD (96 atoms): 647 s on 16 vCPUs (AMD EPYC).", "a search for a step's saddles with the learned potential PET-MAD (96 atoms): 664 s on 16 vCPUs (AMD EPYC).", "rev-vdW-DF2 search for a saddle and its ends in our DFT code, with the learned potential PET-MAD choosing the steps (96 atoms): 826 s on 16 vCPUs (AMD EPYC).", "rev-vdW-DF2 relaxation of a slab in our DFT code (80 atoms): 45 s on 16 vCPUs (AMD EPYC).", "rev-vdW-DF2 single point on a slab in our DFT code, with a search for lower electronic states, 3 runs (80 to 96 atoms): 31 to 644 s each on 16 vCPUs (AMD EPYC).", "r²SCAN+rVV10 single point on a slab in our DFT code, with a search for lower electronic states, 2 runs (80 to 96 atoms): 170 to 588 s each on 16 vCPUs (AMD EPYC, Intel Xeon).", "optB88-vdW single point on a slab in our DFT code, with a search for lower electronic states, 2 runs (80 to 96 atoms): 45 to 87 s each on 16 vCPUs (AMD EPYC).", "RPBE single point on a slab in our DFT code, with a search for lower electronic states, 2 runs (80 to 96 atoms): 39 to 65 s each on 16 vCPUs (AMD EPYC, Intel Xeon).", "searches for saddles and their ends with a learned potential, and not DFT (96 atoms): 23 s on one shared H100.", "rev-vdW-DF2 force constants of an adsorbate by finite differences in our DFT code, 3 runs (96 atoms): 1,268 to 2,510 s each on 16 vCPUs (Intel Xeon)."]}